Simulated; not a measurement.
{"series": "on hydroxylated α-Al₂O₃(0001), with 15.3 bridging OH per nm²: first a precursor of Al binds at O–H and loses Me as CH₄; and in this step the grafted group loses Me as CH₄ to another O–H", "what_changes": "the rest of the precursor", "about": "These values are gathered from the members' own records, and the series may have further members that aren't given here. A pair of members is compared in the methods that have both. The methods disagree on it if two put it in opposite orders, each by more than any stated margin, and it's otherwise too close to tell if one is within that margin. Signs are counted likewise. A percentage is null where the mean size is within the margin. Agreement between methods doesn't show that they're right.", "quantities": [{"quantity": "the barrier from the lowest earlier minimum on the surface to the saddle, in eV", "methods_and_checks": ["Plane-wave PAW DFT on slabs in the DFT code, with no zero-point terms. A learned potential proposed the structures, r²SCAN+rVV10 converged them, and any other method is a single point on those. This sort of step missed our check against measurements. Against 4 measured apparent activation energies, of silanes with silica's OH and of water with Al–CH₃, with zero-point terms added, r²SCAN+rVV10 was off by 0.27 eV on average (31% of their mean size), and too low in 2. On the same structures the error was 0.26 eV (30%) in HSE06-D3(BJ), 0.28 eV (33%) in rev-vdW-DF2, 0.48 eV (56%) in RPBE. Of 5 differences over 0.3 eV between those cases, r²SCAN+rVV10 had the right sign in 3, and was off by 0.45 eV (55%) on average. One reference was measured in supercritical CO₂, and one is our slope through two measured rates. No barrier of a metal precursor, or on a nitride, was checked. As a rough test of energies, one molecule's ligand exchanges in r²SCAN+rVV10 released this share of a whole cycle's measured heat, which includes the film's condensation: 72% for Al₂O₃. RPBE has no dispersion term, so can put a state that dispersion binds, as it does a large adsorbed molecule, far too high. The methods' agreement is therefore also counted without it."], "members": [{"member": "AlMe₂(OiPr) monomer", "r²SCAN+rVV10": 0.99, "HSE06-D3(BJ)": 1.05, "rev-vdW-DF2": 0.99, "RPBE": 1.02, "ωB97M-V": 1.15}, {"member": "AlMe₂Cl monomer", "r²SCAN+rVV10": 0.55, "HSE06-D3(BJ)": 0.6, "rev-vdW-DF2": 0.55, "RPBE": 0.6, "ωB97M-V": 0.7}, {"member": "AlMe₃ monomer", "r²SCAN+rVV10": 0.75, "HSE06-D3(BJ)": 0.8, "rev-vdW-DF2": 0.73, "RPBE": 0.77, "ωB97M-V": 0.88}], "agreement": {"margin": 0.03, "all methods but RPBE": {"on_each_member's_sign": {"agree": 3, "disagree": 0}, "on_each_pair's_order": {"agree": 3, "disagree": 0}}, "all methods": {"on_each_member's_sign": {"agree": 3, "disagree": 0}, "on_each_pair's_order": {"agree": 3, "disagree": 0}}, "HSE06-D3(BJ) against r²SCAN+rVV10": {"on_each_member's_sign": {"agree": 3, "disagree": 0}, "on_each_pair's_order": {"agree": 3, "disagree": 0}, "mean_difference": 0.0533, "mean_absolute_difference_as_percent_of_the_mean_size": 7.0, "mean_absolute_difference_in_changes_between_members_as_percent_of_their_mean_size": 2.3}, "rev-vdW-DF2 against r²SCAN+rVV10": {"on_each_member's_sign": {"agree": 3, "disagree": 0}, "on_each_pair's_order": {"agree": 3, "disagree": 0}, "mean_difference": -0.00667, "mean_absolute_difference_as_percent_of_the_mean_size": 0.9, "mean_absolute_difference_in_changes_between_members_as_percent_of_their_mean_size": 4.5}, "ωB97M-V against r²SCAN+rVV10": {"on_each_member's_sign": {"agree": 3, "disagree": 0}, "on_each_pair's_order": {"agree": 3, "disagree": 0}, "mean_difference": 0.147, "mean_absolute_difference_as_percent_of_the_mean_size": 19.2, "mean_absolute_difference_in_changes_between_members_as_percent_of_their_mean_size": 6.8}, "RPBE against r²SCAN+rVV10": {"on_each_member's_sign": {"agree": 3, "disagree": 0}, "on_each_pair's_order": {"agree": 3, "disagree": 0}, "mean_difference": 0.0333, "mean_absolute_difference_as_percent_of_the_mean_size": 4.4, "mean_absolute_difference_in_changes_between_members_as_percent_of_their_mean_size": 6.8}}}, {"quantity": "the largest rise on the whole way from the reactants to the products, any desorption included, in eV", "methods_and_checks": ["Plane-wave PAW DFT on slabs in the DFT code, with no zero-point terms. A learned potential proposed the structures, r²SCAN+rVV10 converged them, and any other method is a single point on those. This sort of step missed our check against measurements. Against 4 measured apparent activation energies, of silanes with silica's OH and of water with Al–CH₃, with zero-point terms added, r²SCAN+rVV10 was off by 0.27 eV on average (31% of their mean size), and too low in 2. On the same structures the error was 0.26 eV (30%) in HSE06-D3(BJ), 0.28 eV (33%) in rev-vdW-DF2, 0.48 eV (56%) in RPBE. Of 5 differences over 0.3 eV between those cases, r²SCAN+rVV10 had the right sign in 3, and was off by 0.45 eV (55%) on average. One reference was measured in supercritical CO₂, and one is our slope through two measured rates. No barrier of a metal precursor, or on a nitride, was checked. As a rough test of energies, one molecule's ligand exchanges in r²SCAN+rVV10 released this share of a whole cycle's measured heat, which includes the film's condensation: 72% for Al₂O₃. RPBE has no dispersion term, so can put a state that dispersion binds, as it does a large adsorbed molecule, far too high. The methods' agreement is therefore also counted without it."], "members": [{"member": "AlMe₂(OiPr) monomer", "r²SCAN+rVV10": 0.99, "HSE06-D3(BJ)": 1.05, "rev-vdW-DF2": 0.99, "RPBE": 1.02, "ωB97M-V": 1.15}, {"member": "AlMe₂Cl monomer", "r²SCAN+rVV10": 0.55, "HSE06-D3(BJ)": 0.6, "rev-vdW-DF2": 0.55, "RPBE": 0.6, "ωB97M-V": 0.7}, {"member": "AlMe₃ monomer", "r²SCAN+rVV10": 0.75, "HSE06-D3(BJ)": 0.8, "rev-vdW-DF2": 0.73, "RPBE": 0.77, "ωB97M-V": 0.88}], "agreement": {"margin": 0.03, "all methods but RPBE": {"on_each_member's_sign": {"agree": 3, "disagree": 0}, "on_each_pair's_order": {"agree": 3, "disagree": 0}}, "all methods": {"on_each_member's_sign": {"agree": 3, "disagree": 0}, "on_each_pair's_order": {"agree": 3, "disagree": 0}}, "HSE06-D3(BJ) against r²SCAN+rVV10": {"on_each_member's_sign": {"agree": 3, "disagree": 0}, "on_each_pair's_order": {"agree": 3, "disagree": 0}, "mean_difference": 0.0533, "mean_absolute_difference_as_percent_of_the_mean_size": 7.0, "mean_absolute_difference_in_changes_between_members_as_percent_of_their_mean_size": 2.3}, "rev-vdW-DF2 against r²SCAN+rVV10": {"on_each_member's_sign": {"agree": 3, "disagree": 0}, "on_each_pair's_order": {"agree": 3, "disagree": 0}, "mean_difference": -0.00667, "mean_absolute_difference_as_percent_of_the_mean_size": 0.9, "mean_absolute_difference_in_changes_between_members_as_percent_of_their_mean_size": 4.5}, "ωB97M-V against r²SCAN+rVV10": {"on_each_member's_sign": {"agree": 3, "disagree": 0}, "on_each_pair's_order": {"agree": 3, "disagree": 0}, "mean_difference": 0.147, "mean_absolute_difference_as_percent_of_the_mean_size": 19.2, "mean_absolute_difference_in_changes_between_members_as_percent_of_their_mean_size": 6.8}, "RPBE against r²SCAN+rVV10": {"on_each_member's_sign": {"agree": 3, "disagree": 0}, "on_each_pair's_order": {"agree": 3, "disagree": 0}, "mean_difference": 0.0333, "mean_absolute_difference_as_percent_of_the_mean_size": 4.4, "mean_absolute_difference_in_changes_between_members_as_percent_of_their_mean_size": 6.8}}}, {"quantity": "the reaction energy, in eV", "methods_and_checks": ["Plane-wave PAW DFT on slabs in the DFT code, with no zero-point terms. A learned potential proposed the structures, r²SCAN+rVV10 converged them, and any other method is a single point on those. This sort of step missed our check against measurements. Against 4 measured apparent activation energies, of silanes with silica's OH and of water with Al–CH₃, with zero-point terms added, r²SCAN+rVV10 was off by 0.27 eV on average (31% of their mean size), and too low in 2. On the same structures the error was 0.26 eV (30%) in HSE06-D3(BJ), 0.28 eV (33%) in rev-vdW-DF2, 0.48 eV (56%) in RPBE. Of 5 differences over 0.3 eV between those cases, r²SCAN+rVV10 had the right sign in 3, and was off by 0.45 eV (55%) on average. One reference was measured in supercritical CO₂, and one is our slope through two measured rates. No barrier of a metal precursor, or on a nitride, was checked. As a rough test of energies, one molecule's ligand exchanges in r²SCAN+rVV10 released this share of a whole cycle's measured heat, which includes the film's condensation: 72% for Al₂O₃. RPBE has no dispersion term, so can put a state that dispersion binds, as it does a large adsorbed molecule, far too high. The methods' agreement is therefore also counted without it."], "members": [{"member": "AlMe₂(OiPr) monomer", "r²SCAN+rVV10": -1.33, "HSE06-D3(BJ)": -1.3, "rev-vdW-DF2": -1.28, "RPBE": -1.59, "ωB97M-V": -1.32}, {"member": "AlMe₂Cl monomer", "r²SCAN+rVV10": -1.3, "HSE06-D3(BJ)": -1.26, "rev-vdW-DF2": -1.28, "RPBE": -1.7, "ωB97M-V": -1.28}, {"member": "AlMe₃ monomer", "r²SCAN+rVV10": -1.61, "HSE06-D3(BJ)": -1.55, "rev-vdW-DF2": -1.57, "RPBE": -1.92, "ωB97M-V": -1.61}], "agreement": {"margin": 0.03, "all methods but RPBE": {"on_each_member's_sign": {"agree": 3, "disagree": 0}, "on_each_pair's_order": {"agree": 2, "disagree": 0, "too_close_to_tell": 1}}, "all methods": {"on_each_member's_sign": {"agree": 3, "disagree": 0}, "on_each_pair's_order": {"agree": 2, "disagree": 1}}, "HSE06-D3(BJ) against r²SCAN+rVV10": {"on_each_member's_sign": {"agree": 3, "disagree": 0}, "on_each_pair's_order": {"agree": 2, "disagree": 0, "too_close_to_tell": 1}, "mean_difference": 0.0433, "mean_absolute_difference_as_percent_of_the_mean_size": 3.1, "mean_absolute_difference_in_changes_between_members_as_percent_of_their_mean_size": 9.7}, "rev-vdW-DF2 against r²SCAN+rVV10": {"on_each_member's_sign": {"agree": 3, "disagree": 0}, "on_each_pair's_order": {"agree": 2, "disagree": 0, "too_close_to_tell": 1}, "mean_difference": 0.0367, "mean_absolute_difference_as_percent_of_the_mean_size": 2.6, "mean_absolute_difference_in_changes_between_members_as_percent_of_their_mean_size": 9.7}, "ωB97M-V against r²SCAN+rVV10": {"on_each_member's_sign": {"agree": 3, "disagree": 0}, "on_each_pair's_order": {"agree": 2, "disagree": 0, "too_close_to_tell": 1}, "mean_difference": 0.01, "mean_absolute_difference_as_percent_of_the_mean_size": 0.7, "mean_absolute_difference_in_changes_between_members_as_percent_of_their_mean_size": 6.5}, "RPBE against r²SCAN+rVV10": {"on_each_member's_sign": {"agree": 3, "disagree": 0}, "on_each_pair's_order": {"agree": 2, "disagree": 0, "too_close_to_tell": 1}, "mean_difference": -0.323, "mean_absolute_difference_as_percent_of_the_mean_size": 22.9, "mean_absolute_difference_in_changes_between_members_as_percent_of_their_mean_size": 45.2}}}]}